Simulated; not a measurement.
{"formula": "Ag3Mn3VS8", "space_group": "R-3m", "property": "Bader charges", "method": {"name": "r²SCAN, with Bader's analysis of the density", "program": "our DFT code", "known_error": "In our tests on over 100 crystals, our DFT code's and VASP's mean charges of an element differed by 0.01 e in the median, and by about 0.3 e at most, in perchlorates, where our DFT code's match a calculation with all the electrons."}, "notes": ["A Bader charge is not an oxidation state: in a salt it's usually smaller, and in an alloy it also counts how the atoms share the space.", "Our own script averages the atoms' charges, and gives any maximum of the density on a bond between two like atoms of a non-metal or metalloid to those atoms.", "Electrons between the atoms, as in an electride, count as an atom's unless the density has a maximum there.", "The remaining notes are on the crystal's structure and ground state.", "Without a U, r²SCAN can turn an insulating sulfide or selenide with moments into a metal, as r²SCAN did GaV₄S₈ in our tests, though most such metals had no gap in HSE06 either.", "r²SCAN can give a metal moments that are too large, or that the real one lacks, and can choose the wrong order."], "caution": "The crystal's structure or ground state is in some doubt; see the notes after the results.", "structure": {"cell": {"a": 7.053, "c": 19.017}, "sites": [["Ag", "9d", 0.5, 0, 0.5], ["Mn", "9e", 0.5, 0, 0], ["V", "3a", 0, 0, 0], ["S", "6c", 0, 0, 0.2599], ["S", "18h", 0.1653, 0.8347, 0.0704]], "relaxed_in": "r²SCAN", "starting_structure": "a calculated one from the Alexandria database"}, "values": {"mean_charges_e": {"Ag": 0.55, "Mn": 1.33, "V": 1.59, "S": -0.9}, "mean_basin_volumes_Å3": {"Ag": 17.8, "Mn": 10.0, "V": 9.3, "S": 22.5}}, "ground_state": {"method": "r²SCAN", "program": "our DFT code", "energy_above_hull_meV_per_atom": 33, "magnetic_order": "ferromagnetic"}, "notes_on_the_results": {"notes": ["The remaining notes are on the crystal's structure and ground state.", "The V ions lie on a symmetry axis and, by a rough count from the net moment, may have their d level partly filled, and no run started from a Jahn–Teller distortion that alternates from ion to ion. So r²SCAN could have missed a gap that needs such a distortion, or an order of the orbitals or charges."]}, "run_times": {"this_property": ["Our DFT code, r²SCAN single point with Bader charges (15 atoms, 392 k-points, spin-polarised): 43 s on 16 vCPUs (AMD EPYC)."]}}